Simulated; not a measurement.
{"title": "First ligand exchange, on α-cristobalite SiO₂(101) with 4.9 single silanols per nm²: InCp binds at O–H and loses Cp as CpH", "sort": "first ligand exchange", "process": "Steps of this sort occur in a precursor's half-cycle of atomic layer deposition. These molecules and this surface are one of many combinations that were calculated for comparison, and need not be a working process.", "equation": "O–H* + InCp → O–In* + CpH", "notation": "A star marks what is bound to the surface. Cp is cyclopentadienyl.", "surface": "α-cristobalite SiO₂(101) with 4.9 single silanols per nm²", "molecules": ["InCp, (cyclopentadienyl)indium", "CpH, cyclopentadiene"], "series": [{"series": "on several surfaces: InCp binds at X–H and loses Cp as CpH", "what_changes": "the surface", "here": "α-cristobalite SiO₂(101) with 4.9 single silanols per nm²"}, {"series": "on α-cristobalite SiO₂(101) with 4.9 single silanols per nm²: InL binds at O–H and loses L as HL", "what_changes": "the ligand L", "here": "Cp"}], "method": {"slab": "The slab was cut from the bulk crystal, with two sheets of tetrahedra. Its lowest layers are held at the bulk's places, and their cut bonds are capped with H. Its top was annealed with the learned potential PET-MAD-S 1.6, and r²SCAN+rVV10 then chose among several forms. The cell has r²SCAN+rVV10's own lattice constants. For this record DFT relaxed all but the 40 held atoms of the slab's 112 (Si₃₂H₁₆O₆₄), in a periodic cell of 12.86 by 12.86 Å at 99° (1.63 nm²) that is 25 Å high. Any DFT that went into making the slab beforehand, as for its lattice constants, was done in our DFT code, another plane-wave PAW code.", "dft": "Plane-wave PAW DFT in VASP 6.6.1, with a cutoff of 500 eV, the Γ point alone, Gaussian smearing of 0.01 eV and a dipole correction. Each gas is one molecule in a box, at the same cutoff. The PAW datasets are VASP's C_GW_new, H_GW, In_d, O_GW_new and Si, whose projectors are applied in real space on slabs. Structures were converged on r²SCAN+rVV10's own forces, to 0.03 eV/Å unless a doubt says otherwise, by our optimiser, in which a learned potential only chooses the next point. Each energy is then a single point from a fresh start, with its total moment held at a whole number. Where a closed shell on a slab had orbitals that polarise easily, or a narrow gap, a start with opposed moments was tried too, and a triplet if that won, if the gap was narrow or, in r²SCAN+rVV10, if one atom had filled and empty levels close together. A molecule with a small gap was tried at other total moments. Other methods began from r²SCAN+rVV10's moments, and on a slab kept an open shell's total. The lowest state is given, and that search can miss a lower one. The values in HSE06-D3(BJ), rev-vdW-DF2 and RPBE are such single points on r²SCAN+rVV10's structures, and not those methods' own minima or saddles. RPBE has no dispersion term, so can put a state that dispersion binds, as it does a large adsorbed molecule, far too high. Short launches in RPBE start each run, seed its spins, and print the charges of r²SCAN+rVV10's orbitals, which they then hold still. Their energies and forces, of which VASP can warn, aren't used.", "search": "Paths were searched with the potential PET-MAD (PET-MAD-S 1.6, learned from r²SCAN without spin), with D3(BJ) added. From 16 choices of reacting atoms it relaxed 205 poses with the bonds half made, tried to climb from 32 of them to saddles, and drove the bonds from 20 other starts, and found 42 paths, repeats included. The choices were of these sorts: at an OH bonded to one Si, with that group's own hydrogen; at an OH bonded to one Si, with the proton of a neighbour, an OH bonded to one Si; at an OH bonded to one Si, with that group's own hydrogen, from a start that also touches an OH bonded to one Si. A second learned potential made 173 further searches for saddles and relaxed 200 poses of the adsorbed gas. 10 of the lowest paths were then tried in DFT. The record gives one that runs downhill from the gas if there is one, and otherwise the lowest, preferring those without side reactions. Each saddle has a negative curvature in DFT, and was followed down on both sides. A lower path, or another reaction altogether, may exist. Any barrier between the gas and the path's start wasn't searched for in DFT.", "clusters": "A value “on a cluster” is the slab's in HSE06-D3(BJ), plus the named method's less HSE06-D3(BJ)'s on C5H13InO2Si2, which is cut from each structure around the reacting atoms, with H on its 6 cut bonds. A gas is its own cluster. Those runs are PySCF's, all-electron and scalar-relativistic (X2C), with density fitting and no counterpoise correction. The functionals are in x2c-TZVPPall with added diffuse functions, and the VV10 and rVV10 terms are evaluated on densities that were converged without them. CCSD(T) is on restricted Hartree–Fock orbitals in x2c-TZVPPall, with a frozen core, and without the empty natural orbitals that MP2 and HSE06 hardly fill. MP2 adds those orbitals and the step to x2c-QZVPPall with diffuse functions, without extrapolating. Whatever the cluster leaves out, such as most of a molecule's binding by dispersion, stays the hybrid's. As a test of the cut, the change from r²SCAN+rVV10 to HSE06-D3(BJ) in the barrier differs by 0.06 eV between cluster and slab, or 8% of that value. In six other cases, ωB97M-V's values on a cluster lay a mean 0.07 eV (6%) from its values on the whole slab in our DFT code, mostly binding more, and 0.19 eV (25%) for one adsorption.", "zero_point_terms": "They are harmonic, from the vibrations of 17 atoms at and around the reacting bonds, with all the others held. Each is for r²SCAN+rVV10's own states, and needn't suit a method whose value is between others. DFT's are from central differences of 0.03 Å, which soften the turning of an X–H, so that a free H₂'s or HF's reads up to about 200i cm⁻¹. "}, "known_errors": ["This sort of step missed our check against measurements. Against 4 measured apparent activation energies, of silanes with silica's OH and of water with Al–CH₃, with zero-point terms added, r²SCAN+rVV10 was off by 0.27 eV on average (31% of their mean size), and too low in 2. On the same structures the error was 0.26 eV (30%) in HSE06-D3(BJ), 0.28 eV (33%) in rev-vdW-DF2, 0.48 eV (56%) in RPBE. Of 5 differences over 0.3 eV between those cases, r²SCAN+rVV10 had the right sign in 3, and was off by 0.45 eV (55%) on average. One reference was measured in supercritical CO₂, and one is our slope through two measured rates. No barrier of a metal precursor, or on a nitride, was checked. As a rough test of energies, one molecule's ligand exchanges in r²SCAN+rVV10 released this share of a whole cycle's measured heat, which includes the film's condensation: 72% for Al₂O₃. These checks, and any counts of repeated searches, are from calculations in our DFT code, another code. On our DFT code's structures for 81 cases, VASP's barriers and energies differed from that code's by a mean 0.016 eV in r²SCAN+rVV10 (1.4% of their mean size), by 0.009 eV or less in HSE06-D3(BJ) and RPBE (under 1%), and by 0.031 eV in rev-vdW-DF2 (3%). In the 38 quickest of 64 cases that were repeated whole, r²SCAN+rVV10's values differed by a median 0.013 eV (1%). But three of those searches ended with another path or site, and had values up to fourfold, or 1.5 eV, apart.", "In 97 random steps of this kind, searched with one potential, a second search with twice the tries found a path more than 0.1 eV lower, or one with no barrier, in 16, where barriers averaged 0.9 eV. Three slower ones hadn't ended, and neither search can find a mechanism that wasn't among its routes.", "In our DFT code, a finer k-mesh moved barriers and reaction energies by under 0.01 eV on average (under 1%), and by 0.17 eV at most.", "Energies are electronic ones, extrapolated to no smearing, with no zero-point, thermal or entropy terms and no spin–orbit coupling. They hold for this slab and coverage, and the slab's size wasn't varied for this case."], "reacting_bonds": {"site_and_mechanism": "at an OH bonded to one Si, with that group's own hydrogen, from a start that also touches an OH bonded to one Si", "bonds_to_form": ["H102–C114", "In113–O98"], "bonds_to_break": ["O98–H102"], "pairs_that_the_search_drew_together": ["In113–O105"], "bonds_free_to_break_or_stay": ["In113–C114", "In113–C115", "In113–C116", "In113–C117", "In113–C118"]}, "outcome": "One saddle was found on the path.", "values": [{"quantity": "barrier", "definition": "The energy of the saddle less that of the adsorbed complex. The path itself starts 0.29 eV above the latter, and no barrier between those two was calculated.", "eV": {"r²SCAN+rVV10": 0.74, "CCSD(T) on a cluster": 0.96, "HSE06-D3(BJ)": 0.8, "rev-vdW-DF2": 0.7, "RPBE": 0.81, "ωB97M-V on a cluster": 0.94}, "agreement": "The slab's 3 methods with dispersion span 0.10 eV, or 14% of r²SCAN+rVV10's value.", "zero_point_term_to_add_eV": {"r²SCAN+rVV10": -0.12}}, {"quantity": "saddle's energy from the gas", "definition": "The energy of the saddle less that of the reactants apart. It's negative where the saddle lies below the gas's level.", "eV": {"r²SCAN+rVV10": 0.1, "CCSD(T) on a cluster": 0.28, "HSE06-D3(BJ)": 0.13, "rev-vdW-DF2": 0.13, "RPBE": 0.92, "ωB97M-V on a cluster": 0.26}, "agreement": "The slab's 3 methods with dispersion agree on the sign, and span 0.03 eV. RPBE, without dispersion, has the same sign as r²SCAN+rVV10.", "zero_point_term_to_add_eV": {"r²SCAN+rVV10": -0.12}}, {"quantity": "reverse barrier", "definition": "The energy of the saddle less that of the path's end.", "eV": {"r²SCAN+rVV10": 0.5, "CCSD(T) on a cluster": 0.81, "HSE06-D3(BJ)": 0.62, "rev-vdW-DF2": 0.48, "RPBE": 0.62, "ωB97M-V on a cluster": 0.8}, "agreement": "The slab's 3 methods with dispersion span 0.14 eV, or 28% of r²SCAN+rVV10's value.", "zero_point_term_to_add_eV": {"r²SCAN+rVV10": -0.13}}, {"quantity": "largest rise", "definition": "Each method's own largest rise from one state to a later one, between the reactants and the products, among the states that it calculated. In r²SCAN+rVV10 it's from the adsorbed complex to the products apart.", "eV": {"r²SCAN+rVV10": 0.75, "CCSD(T) on a cluster": 0.96, "HSE06-D3(BJ)": 0.8, "rev-vdW-DF2": 0.7, "RPBE": 0.92, "ωB97M-V on a cluster": 0.94}, "agreement": "The slab's 3 methods with dispersion span 0.10 eV, or 13% of r²SCAN+rVV10's value.", "zero_point_term_to_add_eV": {"r²SCAN+rVV10": -0.03}}, {"quantity": "adsorption energy", "definition": "The energy of the adsorbed complex less that of the reactants apart. It's negative where the gas binds, before it reacts. Only places near the reacting sites were searched.", "eV": {"r²SCAN+rVV10": -0.64, "CCSD(T) on a cluster": -0.68, "HSE06-D3(BJ)": -0.67, "rev-vdW-DF2": -0.57, "RPBE": 0.11, "ωB97M-V on a cluster": -0.67}, "agreement": "The slab's 3 methods with dispersion agree on the sign, and span 0.10 eV, or 16% of r²SCAN+rVV10's value. RPBE, without dispersion, has the opposite sign to r²SCAN+rVV10.", "zero_point_term_to_add_eV": {"r²SCAN+rVV10": 0.01}}, {"quantity": "reaction energy", "definition": "The energy of the products apart less that of the reactants apart. It's negative where the step releases energy. The surface after was relaxed from this path's end, and may not be in its lowest form.", "eV": {"r²SCAN+rVV10": 0.1, "CCSD(T) on a cluster": -0.08, "HSE06-D3(BJ)": -0.02, "rev-vdW-DF2": 0.06, "RPBE": 0.13, "ωB97M-V on a cluster": -0.08}, "agreement": "The slab's 3 methods with dispersion lie on both sides of zero, and span 0.12 eV. RPBE, without dispersion, has the same sign as r²SCAN+rVV10. CCSD(T) on a cluster has the opposite sign to r²SCAN+rVV10. ωB97M-V on a cluster has the opposite sign to r²SCAN+rVV10.", "zero_point_term_to_add_eV": {"r²SCAN+rVV10": -0.02}}, {"quantity": "reaction energy to the lowest product found", "definition": "The same equation's energy, to the lowest product of a separate search over sites and conformers, which a learned potential proposed and DFT relaxed. No path to that product was calculated. This case's series take this value. Its route or site, before it relaxed: at an OH bonded to one Si, with that group's own hydrogen. In it O98 is bonded to Si74 and In113; In113 is bonded to O98.", "eV": {"r²SCAN+rVV10": 0.02, "HSE06-D3(BJ)": -0.09, "rev-vdW-DF2": -0.05, "RPBE": 0.02}, "agreement": "The slab's 3 methods with dispersion lie on both sides of zero, and span 0.11 eV."}, {"quantity": "reaction energy before anything leaves", "definition": "The energy of the path's end less that of the reactants apart.", "eV": {"r²SCAN+rVV10": -0.4, "CCSD(T) on a cluster": -0.52, "HSE06-D3(BJ)": -0.49, "rev-vdW-DF2": -0.36, "RPBE": 0.3, "ωB97M-V on a cluster": -0.53}, "agreement": "The slab's 3 methods with dispersion agree on the sign, and span 0.13 eV, or 32% of r²SCAN+rVV10's value. RPBE, without dispersion, has the opposite sign to r²SCAN+rVV10.", "zero_point_term_to_add_eV": {"r²SCAN+rVV10": 0.01}}, {"quantity": "desorption energy of what leaves", "definition": "The energy of the products apart less that of the path's end. It includes the surface's relaxation afterwards, and no barrier to it was searched for.", "eV": {"r²SCAN+rVV10": 0.5, "CCSD(T) on a cluster": 0.45, "HSE06-D3(BJ)": 0.47, "rev-vdW-DF2": 0.42, "RPBE": -0.18, "ωB97M-V on a cluster": 0.46}, "agreement": "The slab's 3 methods with dispersion agree on the sign, and span 0.08 eV, or 16% of r²SCAN+rVV10's value. RPBE, without dispersion, has the opposite sign to r²SCAN+rVV10.", "zero_point_term_to_add_eV": {"r²SCAN+rVV10": -0.03}}], "rate_constants": {"about": "log₁₀ of rates in s⁻¹ over one saddle at one site, by harmonic transition-state theory. Each takes its method's energies, and r²SCAN+rVV10's quantum vibrations of the atoms that the zero-point terms cover, with those under 50 cm⁻¹ raised to that. The spread is that of the methods with dispersion. It isn't the whole error, since tunnelling, other paths, anharmonic motion and the other atoms' entropy are left out. None is given where a barrier is too low for the theory, or from a molecule that the method binds by under 3kT. They haven't been checked against measurements, and aren't rates of growth or etching.", "tables": [{"of": "From the gas over the saddle. It's for a free site and an ideal gas at 1 Torr, and holds while adsorbed molecules mostly desorb again. None is given where they would mostly fill the site.", "rates": [{"celsius": 100, "log10_per_second": {"r²SCAN+rVV10": 0.9, "CCSD(T) on a cluster": -1.6, "HSE06-D3(BJ)": 0.4, "rev-vdW-DF2": 0.5, "RPBE": -10.2, "ωB97M-V on a cluster": -1.3}, "spread_in_decades": 2.5}, {"celsius": 200, "log10_per_second": {"r²SCAN+rVV10": 1.0, "CCSD(T) on a cluster": -1.0, "HSE06-D3(BJ)": 0.6, "rev-vdW-DF2": 0.7, "RPBE": -7.8, "ωB97M-V on a cluster": -0.8}, "spread_in_decades": 2.0}, {"celsius": 300, "log10_per_second": {"r²SCAN+rVV10": 1.1, "CCSD(T) on a cluster": -0.5, "HSE06-D3(BJ)": 0.8, "rev-vdW-DF2": 0.8, "RPBE": -6.1, "ωB97M-V on a cluster": -0.4}, "spread_in_decades": 1.6}, {"celsius": 400, "log10_per_second": {"r²SCAN+rVV10": 1.2, "CCSD(T) on a cluster": -0.2, "HSE06-D3(BJ)": 0.9, "rev-vdW-DF2": 1.0, "RPBE": -5.0, "ωB97M-V on a cluster": 0.0}, "spread_in_decades": 1.4}]}, {"of": "From the adsorbed complex over the saddle. The molecule can desorb instead, so this doesn't rank gases by how readily they react.", "rates": [{"celsius": 100, "log10_per_second": {"r²SCAN+rVV10": 4.1, "CCSD(T) on a cluster": 1.2, "HSE06-D3(BJ)": 3.3, "rev-vdW-DF2": 4.7, "RPBE": null, "ωB97M-V on a cluster": 1.5}, "spread_in_decades": 3.5}, {"celsius": 200, "log10_per_second": {"r²SCAN+rVV10": 5.9, "CCSD(T) on a cluster": 3.5, "HSE06-D3(BJ)": 5.2, "rev-vdW-DF2": 6.3, "RPBE": null, "ωB97M-V on a cluster": 3.8}, "spread_in_decades": 2.8}, {"celsius": 300, "log10_per_second": {"r²SCAN+rVV10": 7.0, "CCSD(T) on a cluster": 5.1, "HSE06-D3(BJ)": 6.5, "rev-vdW-DF2": 7.4, "RPBE": null, "ωB97M-V on a cluster": 5.3}, "spread_in_decades": 2.3}, {"celsius": 400, "log10_per_second": {"r²SCAN+rVV10": 7.8, "CCSD(T) on a cluster": 6.2, "HSE06-D3(BJ)": 7.4, "rev-vdW-DF2": 8.1, "RPBE": null, "ωB97M-V on a cluster": 6.4}, "spread_in_decades": 1.9}]}, {"of": "Backwards from the path's end over the saddle. The molecule can desorb instead, so this doesn't rank gases by how readily they react.", "rates": [{"celsius": 100, "log10_per_second": {"r²SCAN+rVV10": 7.0, "CCSD(T) on a cluster": 2.8, "HSE06-D3(BJ)": 5.3, "rev-vdW-DF2": 7.2, "RPBE": null, "ωB97M-V on a cluster": 3.0}, "spread_in_decades": 4.4}, {"celsius": 200, "log10_per_second": {"r²SCAN+rVV10": 8.1, "CCSD(T) on a cluster": 4.7, "HSE06-D3(BJ)": 6.7, "rev-vdW-DF2": 8.2, "RPBE": null, "ωB97M-V on a cluster": 4.9}, "spread_in_decades": 3.5}, {"celsius": 300, "log10_per_second": {"r²SCAN+rVV10": 8.8, "CCSD(T) on a cluster": 6.0, "HSE06-D3(BJ)": 7.6, "rev-vdW-DF2": 8.9, "RPBE": null, "ωB97M-V on a cluster": 6.1}, "spread_in_decades": 2.9}, {"celsius": 400, "log10_per_second": {"r²SCAN+rVV10": 9.3, "CCSD(T) on a cluster": 6.9, "HSE06-D3(BJ)": 8.3, "rev-vdW-DF2": 9.4, "RPBE": null, "ωB97M-V on a cluster": 7.0}, "spread_in_decades": 2.5}]}]}, "notes": ["Where two minima follow each other on the path, the saddle between them wasn't located. They can differ in conformation or in bonding.", "HSE06-D3(BJ)'s exact exchange is on VASP's coarser grid (PRECFOCK = Fast). "], "states": {"about": "All of these are r²SCAN+rVV10's, unless a key names another method. An atom's number is its place in the cell, and a bonded neighbour is any atom within about 1.3 times the sum of the covalent radii, which at a saddle can be a mere contact. Energies count from the surface before the step, with any arriving gas far away. An imaginary wavenumber is from DFT's curvature along a direction that the optimiser's model gave, so its size is roughly a lower limit. Stiff vibrations are the harmonic ones above 1300 cm⁻¹, of the atoms around the reacting bonds alone. A slab's gap and edges are those of the whole thin slab at its k-points, surface states and underside included, so they aren't the material's own. Where a molecule has no bound empty level, its LUMO is a state of its box. The dipole is the whole cell's, and is positive where its positive end is on top. Bader's charges are from VASP's smooth valence density, in basins that critic2 found, and in tests lay up to 0.23 e from those of our DFT code (about 6% of Si's, and 10% of H's). Bader's charges are left out where their basins were doubtful, and on a slab with covalent bonds between like atoms, where their signs can mislead. Hirshfeld's are on another scale, and are usually several times smaller. ", "in_order": [{"state": "the surface before the step", "is": "a minimum", "lengths_Å": {"O98–H102": 0.97}, "stiff_vibrations_per_cm": [3705, 3773], "bonded_neighbours_Å": {"O98": "H102 0.97, Si74 1.63", "H102": "O98 0.97", "O105": "H109 0.96, Si81 1.63"}, "bader_charges_e": {"O98": -1.49, "H102": 0.69, "O105": -1.47}, "hirshfeld_charges_e": {"O98": -0.29, "H102": 0.15, "O105": -0.28}, "gap_eV": {"r²SCAN+rVV10": 6.71, "HSE06-D3(BJ)": 7.75}, "band_edges_from_the_vacuum_eV": {"r²SCAN+rVV10": {"highest_filled": -8.31, "lowest_empty": -1.59}, "HSE06-D3(BJ)": {"highest_filled": -9.19, "lowest_empty": -1.44}}, "dipole_e_Å": -0.1}, {"state": "the arriving gas", "is": "a molecule of InC₅H₅", "lengths_Å": {"In113–C114": 2.61, "In113–C115": 2.61, "In113–C116": 2.61, "In113–C117": 2.61, "In113–C118": 2.61}, "bonded_neighbours_Å": {"In113": "C118 2.61, C114 2.61, C117 2.61, C115 2.61, C116 2.61", "C114": "H119 1.08, C115 1.42, C118 1.42, In113 2.61", "C115": "H120 1.08, C114 1.42, C116 1.42, In113 2.61", "C116": "H121 1.08, C115 1.42, C117 1.42, In113 2.61", "C117": "H122 1.08, C116 1.42, C118 1.42, In113 2.61", "C118": "H123 1.08, C114 1.42, C117 1.42, In113 2.61"}, "hirshfeld_charges_e": {"In113": 0.23, "C114": -0.09, "C115": -0.09, "C116": -0.09, "C117": -0.09, "C118": -0.09}, "homo_lumo_gap_eV": {"r²SCAN+rVV10": 4.86, "HSE06-D3(BJ)": 5.27}}, {"state": "the adsorbed complex", "is": "a minimum off the path, the lowest that was found with the gas whole, which may lie at another site", "energy_eV": -0.64, "lengths_Å": {"In113–C114": 2.62, "In113–C115": 2.65, "In113–C116": 2.65, "In113–C117": 2.62, "In113–C118": 2.6, "C115–H102": 2.35, "C116–H102": 2.39}, "bonded_neighbours_Å": {"H102": "O98 0.97", "In113": "C118 2.60, C117 2.62, C114 2.62, C116 2.65, C115 2.65", "C114": "H119 1.08, C115 1.42, C118 1.42, In113 2.62", "C115": "H120 1.08, C114 1.42, C116 1.42, In113 2.65", "C116": "H121 1.08, C117 1.42, C115 1.42, In113 2.65", "C117": "H122 1.08, C116 1.42, C118 1.42, In113 2.62", "C118": "H123 1.08, C117 1.42, C114 1.42, In113 2.60"}, "hirshfeld_charges_e": {"H102": 0.13, "In113": 0.28, "C114": -0.09, "C115": -0.09, "C116": -0.09, "C117": -0.09, "C118": -0.09}, "gap_eV": {"r²SCAN+rVV10": 4.78, "HSE06-D3(BJ)": 5.28}, "dipole_e_Å": 0.23}, {"state": "the path's start", "is": "a minimum", "energy_eV": -0.35, "lengths_Å": {"H102–C114": 2.35, "In113–O98": 3.3, "O98–H102": 0.97, "In113–O105": 3.03, "In113–C114": 2.72, "In113–C115": 2.69, "In113–C116": 2.61, "In113–C117": 2.58, "In113–C118": 2.66}}, {"state": "intermediate 1", "is": "a minimum", "energy_eV": -0.11, "lengths_Å": {"H102–C114": 1.86, "In113–O98": 2.52, "O98–H102": 1.01, "In113–O105": 2.74, "In113–C114": 3.54, "In113–C115": 3.25, "In113–C116": 2.62, "In113–C117": 2.53, "In113–C118": 3.17}}, {"state": "the saddle", "is": "a saddle", "energy_eV": 0.1, "lengths_Å": {"H102–C114": 1.37, "In113–O98": 2.28, "O98–H102": 1.28, "In113–O105": 2.74, "In113–C114": 3.45, "In113–C115": 3.25, "In113–C116": 2.75, "In113–C117": 2.7, "In113–C118": 3.21}, "angles_deg": {"O98–H102–C114": 170, "In113–C114–H102": 46, "H102–O98–In113": 94, "C114–In113–O98": 50, "C115–In113–O98": 66, "C116–In113–O98": 89, "C117–In113–O98": 89, "C118–In113–O98": 64}, "imaginary_wavenumber_per_cm": 967, "bonded_neighbours_Å": {"O98": "Si74 1.61, In113 2.28", "H102": "C114 1.37", "O105": "H109 0.97, Si81 1.64", "In113": "O98 2.28, C117 2.70", "C114": "H119 1.09, H102 1.37, C118 1.44, C115 1.44", "C115": "H120 1.08, C116 1.38, C114 1.44", "C116": "H121 1.08, C115 1.38, C117 1.45", "C117": "H122 1.08, C118 1.39, C116 1.45, In113 2.70", "C118": "H123 1.08, C117 1.39, C114 1.44"}, "hirshfeld_charges_e": {"O98": -0.32, "H102": 0.07, "O105": -0.27, "In113": 0.34, "C114": -0.1, "C115": -0.06, "C116": -0.09, "C117": -0.09, "C118": -0.06}, "gap_eV": {"r²SCAN+rVV10": 4.06, "HSE06-D3(BJ)": 4.62}, "dipole_e_Å": -0.01}, {"state": "the path's end", "is": "a minimum", "energy_eV": -0.4, "lengths_Å": {"H102–C114": 1.1, "In113–O98": 2.1, "O98–H102": 2.53, "In113–O105": 2.78, "In113–C114": 3.76, "In113–C115": 3.67, "In113–C116": 3.22, "In113–C117": 2.98, "In113–C118": 3.33}, "bonded_neighbours_Å": {"O98": "Si74 1.58, In113 2.10", "H102": "C114 1.10", "O105": "H109 0.97, Si81 1.64", "In113": "O98 2.10", "C114": "H119 1.10, H102 1.10, C118 1.49, C115 1.49", "C115": "H120 1.08, C116 1.35, C114 1.49", "C116": "H121 1.08, C115 1.35, C117 1.47", "C117": "H122 1.08, C118 1.35, C116 1.47", "C118": "H123 1.08, C117 1.35, C114 1.49"}, "hirshfeld_charges_e": {"O98": -0.41, "H102": 0.05, "O105": -0.28, "In113": 0.33, "C114": -0.07, "C115": -0.04, "C116": -0.06, "C117": -0.06, "C118": -0.03}, "gap_eV": {"r²SCAN+rVV10": 3.91, "HSE06-D3(BJ)": 4.57}, "dipole_e_Å": 0.3}, {"state": "the surface after the step", "is": "a minimum", "lengths_Å": {"In113–O98": 2.1, "In113–O105": 2.85}, "stiff_vibrations_per_cm": [3704], "bonded_neighbours_Å": {"O98": "Si74 1.58, In113 2.10", "O105": "H109 0.97, Si81 1.63", "In113": "O98 2.10"}, "bader_charges_e": {"O98": -1.52, "O105": -1.5, "In113": 0.79}, "hirshfeld_charges_e": {"O98": -0.42, "O105": -0.28, "In113": 0.34}, "gap_eV": {"r²SCAN+rVV10": 4.63, "HSE06-D3(BJ)": 5.08}, "band_edges_from_the_vacuum_eV": {"r²SCAN+rVV10": {"highest_filled": -6.14, "lowest_empty": -1.52}, "HSE06-D3(BJ)": {"highest_filled": -6.47, "lowest_empty": -1.39}}, "dipole_e_Å": 0.21}, {"state": "the leaving gas", "is": "a molecule of C₅H₆", "lengths_Å": {"H102–C114": 1.1}, "bonded_neighbours_Å": {"H102": "C114 1.10", "C114": "H102 1.10, H119 1.10, C115 1.49, C118 1.50", "C115": "H120 1.08, C116 1.35, C114 1.49", "C116": "H121 1.08, C115 1.35, C117 1.46", "C117": "H122 1.08, C118 1.35, C116 1.46", "C118": "H123 1.08, C117 1.35, C114 1.50"}, "hirshfeld_charges_e": {"H102": 0.06, "C114": -0.07, "C115": -0.05, "C116": -0.06, "C117": -0.06, "C118": -0.05}, "homo_lumo_gap_eV": {"r²SCAN+rVV10": 4.14, "HSE06-D3(BJ)": 4.99}}]}, "structures": {"about": "Positions in Å of the reacting groups and the atoms that hold them, with the vacuum along +z. The slab is periodic in its plane, so two bonded atoms may be printed a cell apart. The minima and saddles are r²SCAN+rVV10's.", "the path's start": "Si74 1.15 10.61 12.36; Si81 5.08 12.24 12.77; O98 1.24 11.35 13.80; H102 1.27 10.83 14.61; O105 4.95 11.52 14.22; H109 4.86 10.55 14.22; In113 3.02 12.26 16.42; C114 1.60 9.97 16.77; C115 1.83 10.49 18.07; C116 3.22 10.46 18.30; C117 3.86 9.93 17.15; C118 2.85 9.62 16.20; H119 0.62 9.79 16.34; H120 1.08 10.83 18.76; H121 3.72 10.78 19.21; H122 4.92 9.75 17.03; H123 3.01 9.14 15.24", "the saddle": "Si74 1.17 10.60 12.45; Si81 5.07 12.26 12.74; O98 1.25 11.07 13.99; H102 1.07 10.06 14.75; O105 4.81 11.49 14.16; H109 4.93 10.53 14.16; In113 2.54 12.18 15.51; C114 1.07 9.06 15.69; C115 0.62 9.89 16.79; C116 1.74 10.39 17.44; C117 2.91 9.83 16.80; C118 2.50 8.98 15.79; H119 0.45 8.30 15.21; H120 -0.41 10.12 17.01; H121 1.74 11.05 18.29; H122 3.94 9.99 17.13; H123 3.15 8.41 15.14", "the path's end": "Si74 1.17 10.64 12.44; Si81 5.05 12.24 12.73; O98 1.27 11.23 13.90; H102 0.36 9.07 14.83; O105 4.80 11.45 14.15; H109 4.95 10.49 14.13; In113 2.42 11.94 15.50; C114 0.78 8.55 15.71; C115 0.42 9.25 16.98; C116 1.54 9.66 17.60; C117 2.70 9.26 16.80; C118 2.27 8.61 15.69; H119 0.41 7.52 15.66; H120 -0.60 9.39 17.32; H121 1.59 10.19 18.54; H122 3.73 9.43 17.09; H123 2.90 8.19 14.92"}, "run_times": ["search for the step's paths with the learned potential PET-MAD and D3(BJ) (123 atoms): 3,941 s on 16 vCPUs (AMD EPYC).", "first guesses at the step's saddles with the learned potential PET-MAD and D3(BJ) (123 atoms): 352 s on 16 vCPUs (Intel Xeon).", "searches for saddles and their ends with a learned potential, and not DFT, 3 runs (123 atoms): 41 to 187 s each on one shared H100.", "relaxations with a learned potential, and not DFT, 2 runs (112 to 123 atoms): 38 to 45 s each on one shared H100.", "checks of the proposed structures with the learned potential PET-MAD and D3(BJ), 2 runs (123 atoms): 80 to 200 s each on 8 vCPUs (AMD EPYC).", "search for the lowest product with the learned potential PET-MAD and D3(BJ) (123 atoms): 506 s on 16 vCPUs (AMD EPYC).", "single points of a molecule or a capped cluster in HSE06-D3(BJ), ωB97M-V, r²SCAN+rVV10, in a triple-zeta basis, in PySCF, 4 runs (11 to 12 atoms): 54 to 92 s each on 8 vCPUs (AMD EPYC, Intel Xeon).", "CCSD(T) of a molecule or a capped cluster in a triple-zeta basis, with MP2 in a quadruple-zeta one, in PySCF, 4 runs (11 to 12 atoms): 34 to 183 s each on 8 vCPUs (AMD EPYC).", "single points of a molecule or a capped cluster in HSE06-D3(BJ), ωB97M-V, r²SCAN+rVV10, in a triple-zeta basis, in PySCF, 3 runs (23 atoms): 123 to 163 s each on 16 vCPUs (AMD EPYC, Intel Xeon).", "CCSD(T) of a molecule or a capped cluster in a triple-zeta basis, with MP2 in a quadruple-zeta one, in PySCF, 3 runs (23 atoms): 1,571 to 2,269 s each on 16 vCPUs (Intel Xeon)."]}